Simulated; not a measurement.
{"formula": "YScO2", "space_group": "R-3m", "property": "orbital make-up of the electronic states", "method": {"name": "r²SCAN, with Löwdin's projections of the states", "program": "our DFT code", "known_error": "In our tests on 61 crystals, our DFT code and VASP agreed within 0.05 eV on a centre and 1 point on a share nine times in ten, but another choice of orbitals often changes a share by 10 to 60% of itself, and typically moves a centre by 0.1 eV, or by 0.3 for an early metal's d and 0.7 for a metal's p."}, "notes": ["Our DFT code projects the states on free atoms' orbitals, made orthogonal by Löwdin's method, and our own script averages over energy, so counts and shares are approximate.", "A shell's centre is the mean energy of the middle 80% of its filled states, over all its element's atoms, and its marks are the means around their 10% and 90% points. Its count includes its share of the bonds, so a formally empty shell has one too.", "What a shell has below the lowest energy that is counted, as in the 2s bands of N, O and F, is left out, so its count can be short.", "Energies are from the Fermi level, and states are counted down to −12 eV. A shell may have gaps between its marks, so its centre is a mean and needn't be a level. Weight in a distant band can pull a mark far out, and the centre too.", "Densities of states are of both spins, and are converged to about 5%, except beside narrow peaks and in dips. Those at the Fermi level are averaged over about 0.1 eV, so beside a steep edge they take in its tail.", "The rest of the states lies in shells that aren't named, such as most elements' outer s, or in no orbital, as between the atoms. Most metals' empty p shells aren't projected on, so their neighbours' counts and shares take in part of that weight.", "The d shells of Y and Sc are wide enough to take in part of the neighbours' states, so their weight in the filled states and at the Fermi level can be too high."], "caution": "The crystal's structure or ground state is in some doubt; see the notes after the results.", "values": {"filled_shells": {"Y 4d": {"electrons_per_atom": 1.3, "centre_eV": -5.51, "lower_mark_eV": -6.6, "upper_mark_eV": -1.8}, "Sc 3d": {"electrons_per_atom": 1.5, "centre_eV": -2.49, "lower_mark_eV": -6.1, "upper_mark_eV": -0.4}, "O 2p": {"electrons_per_atom": 4.9, "centre_eV": -5.37, "lower_mark_eV": -6.4, "upper_mark_eV": -4.4}}, "states_at_the_fermi_level_per_eV_per_atom": 0.16, "mean_states_per_eV_per_atom_in_ranges_from_the_fermi_level": {"−1.5 to 0 eV": 0.22, "−0.3 to 0 eV": 0.15, "0 to 0.3 eV": 0.34, "0 to 1.5 eV": 0.37}, "shares_at_the_fermi_level_percent": {"Sc 3d": 68, "Y 4d": 15, "O 2p": 4, "the rest": 12}, "states_at_the_fermi_level_per_eV_per_atom_of_its_element": {"Y 4d": 0.097, "Sc 3d": 0.43, "O 2p": 0.013}}, "structure": {"cell": {"a": 3.559, "c": 18.275}, "sites": [["Y", "3a", 0, 0, 0], ["Sc", "3b", 0, 0, 0.5], ["O", "6c", 0, 0, 0.3898]], "relaxed_in": "r²SCAN", "starting_structure": "a calculated one from the Materials Project"}, "ground_state": {"method": "r²SCAN", "program": "our DFT code", "energy_above_hull_meV_per_atom": 68, "magnetic_order": "none"}, "notes_on_the_results": {"notes": ["Within 1.5 eV of the Fermi level the density of states, per eV and atom and averaged over about 0.1 eV, is highest (0.75) at +0.45 eV. It stays above half of that from +0.18 to +0.78 eV. Within 1.5 eV of the Fermi level it is lowest (0.13) at −0.05 eV.", "The remaining notes are on the crystal's structure and ground state.", "The ground state's bands, in r²SCAN, touch or overlap only slightly, and that functional can close a real gap."]}, "run_times": {"this_property": ["Our DFT code, r²SCAN single point with density of states (4 atoms, 12×12×12 k-mesh, 22×22×22 k-mesh for the density of states): 12 s on 16 vCPUs (AMD EPYC)."]}}